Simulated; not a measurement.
{"formula": "NiCu2Al3", "space_group": "Cmmm", "property": "plasma frequency and Fermi velocity", "method": {"name": "r²SCAN", "program": "The DFT code and BoltzTraP2 26.3.1", "known_error": "In our tests on 28 metals, its plasma frequencies missed the measured ones by 13% in the median and were mostly too high, most of all in the magnets Fe and FeSn, at 1.7 and 2.6 times the measured."}, "notes": ["BoltzTraP2 interpolated the bands from 1156 irreducible k-points. The sums over the Fermi surface are at 300 K, without spin–orbit coupling. The plasma frequency is Drude's, unscreened. All electrons are taken to have one mean free path λ, which isn't calculated. Correlations that make electrons heavier are left out."], "caution": "The crystal's structure or ground state is in some doubt; see the notes after the results.", "values": {"plasma_frequency_eV": 6.38, "rms_fermi_velocity_1e5_m_per_s": 11.3, "resistivity_times_mean_free_path_1e-16_ohm_m2": 13.9, "lowest_plasma_frequency_eV": 6.04, "highest_plasma_frequency_eV": 6.75, "resistivity_times_mean_free_path_along_best_axis_1e-16_ohm_m2": 12.7, "resistivity_times_mean_free_path_along_worst_axis_1e-16_ohm_m2": 15.1}, "structure": {"cell": {"a": 2.964, "b": 12.467, "c": 4.074}, "sites": [["Ni", "2a", 0, 0, 0], ["Cu", "4j", 0, 0.1695, 0.5], ["Al", "2c", 0.5, 0, 0.5], ["Al", "4i", 0, 0.3427, 0]], "relaxed_in": "r²SCAN", "starting_structure": "a calculated one from the Alexandria database"}, "ground_state": {"method": "r²SCAN", "program": "dft", "energy_above_hull_meV_per_atom": 57, "magnetic_order": "none"}, "notes_on_the_results": {"notes": ["The plasma frequency is 6.75 eV along c, 6.33 along a and 6.04 along b, with a root mean square of 6.38. On their own k-mesh, these sums have 0.15 states per eV and atom at the Fermi level.", "The resistivity times λ is 12.7 × 10⁻¹⁶ Ω m² along c, 14.2 along a and 15.1 along b, with a harmonic mean of 13.9.", "The remaining notes are on the crystal's structure and ground state.", "Another structure of this formula, one from Alexandria in space group P4/mmm, lies 18 meV per atom below the crystal."]}, "run_times": {"this_property": ["r²SCAN single point with band energies, 3 runs (6 atoms, 640 k-points): from 11 s (bands at 170 k-points) to 26 s (bands at 320 k-points) on 4 vCPUs (Intel Xeon), summing to 60 s.", "r²SCAN single point with band energies, 2 runs (6 atoms, 640 k-points): 5 s (bands at 1,156 k-points) and 7 s (bands at 491 k-points) on 16 vCPUs (AMD EPYC).", "BoltzTraP2, band interpolation and Boltzmann transport, 3 runs (6 atoms, 4 bands): from 10 s (170 irreducible k-points) to 15 s (1,156 irreducible k-points) on 4 vCPUs (Intel Xeon), summing to 35 s.", "Together these used 9.5 vCPU-minutes."]}}